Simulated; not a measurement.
{"formula": "Zr7Co2Au2", "space_group": "Imm2", "property": "electric field gradients and quadrupole couplings", "method": {"name": "r²SCAN", "program": "dft", "known_error": "These runs use's own PAW data, which differ from the ground state's."}, "notes": ["The gradients are for atoms at rest. Vzz is the tensor's principal value of largest size. A coupling is the size of eQVzz/h, for the isotope's tabulated quadrupole moment Q (Stone, IAEA, INDC(NDS)-0833, 2021). A site's number counts its element's sites in the structure's order.", "Spin–orbit coupling is left out, which can move the gradients at and beside Au. In our tests it moved some heavy elements' by next to nothing, and Bi's in Bi₂Se₃ by over half.", "The remaining notes are on the crystal's structure and ground state.", "r²SCAN puts the magnetic metals Cr, Fe and Co too low in energy beside many of their compounds, so one that has been made can seem unstable, most of all where that element is among its competing phases."], "caution": "Some of these results are doubtful; see the notes after them.", "structure": {"cell": {"a": 3.335, "b": 14.351, "c": 9.238}, "sites": [["Zr", "2a", 0, 0, 0], ["Zr", "4d", 0, 0.1285, 0.4224], ["Zr", "4d", 0, 0.3149, 0.6285], ["Zr", "4d", 0, 0.3564, 0.2756], ["Co", "4d", 0, 0.2352, 0.9387], ["Au", "2a", 0, 0, 0.6614], ["Au", "2b", 0, 0.5, 0.7601]], "relaxed_in": "r²SCAN", "starting_structure": "a calculated one from the Alexandria database"}, "values": {"sites": {"Zr1": {"Vzz_1e21_V_per_m2": -1.99, "asymmetry": 0.46, "isotope": "91Zr", "quadrupole_coupling_size_MHz": 8.49, "highest_NQR_line_MHz": 2.45}, "Zr2": {"Vzz_1e21_V_per_m2": -1.1, "asymmetry": 0.1, "isotope": "91Zr", "quadrupole_coupling_size_MHz": 4.69, "highest_NQR_line_MHz": 1.41}, "Zr3": {"Vzz_1e21_V_per_m2": -4.53, "asymmetry": 0.89, "isotope": "91Zr", "quadrupole_coupling_size_MHz": 19.3, "highest_NQR_line_MHz": 5.19}, "Zr4": {"Vzz_1e21_V_per_m2": 4.37, "asymmetry": 0.4, "isotope": "91Zr", "quadrupole_coupling_size_MHz": 18.6, "highest_NQR_line_MHz": 5.41}, "Co": {"Vzz_1e21_V_per_m2": 6.09, "asymmetry": 0.21, "isotope": "59Co", "quadrupole_coupling_size_MHz": 61.9, "highest_NQR_line_MHz": 13.2}, "Au1": {"Vzz_1e21_V_per_m2": 25.0, "asymmetry": 0.16, "Vzz_axis": "along a", "isotope": "197Au", "quadrupole_coupling_size_MHz": 330, "highest_NQR_line_MHz": 166}, "Au2": {"Vzz_1e21_V_per_m2": 27.2, "asymmetry": 0.75, "Vzz_axis": "along a", "isotope": "197Au", "quadrupole_coupling_size_MHz": 360, "highest_NQR_line_MHz": 196}}}, "ground_state": {"method": "r²SCAN", "program": "dft", "energy_above_hull_meV_per_atom": 83, "magnetic_order": "none"}, "notes_on_the_results": {"notes": ["By Löwdin's projections in the DFT code, Au1's d orbitals hold 9.52 electrons, and dxy + dx²−y² − (dxz + dyz)/2 − dz² is −0.06, with z along the axis of Vzz; Au2's d orbitals hold 9.51 electrons, and dxy + dx²−y² − (dxz + dyz)/2 − dz² is −0.04, with z along the axis of Vzz. These counts move charge from anions to cations, so they compare only between sites with like neighbours, and to about 0.03 electron. A positive imbalance makes Vzz more positive, but uneven p orbitals, which aren't counted, often outweigh it.", "The gradient at Au1 and Au2 is less sure than the known error says. Those of linear gold(I) were 11 to 38% too small, and those of square-planar gold(III) up to 1.9 mm/s off, most of all where the measured one is near zero.", "At Zr1, Zr2, Zr3, Zr4 and Co, a coarser mesh of k-points may change the gradient by up to a quarter, or by 0.04 × 10²¹ V/m² where it is small.", "Where the asymmetry is near 1, Vzz's sign and axis say little."]}, "run_times": {"this_property": ["r²SCAN single point with electric field gradients (11 atoms, 900 k-points): 3.8 min on 4 vCPUs (Intel Xeon).", "r²SCAN single point with electric field gradients on a coarser k-mesh as a check (11 atoms, 432 k-points): 41 s on 4 vCPUs (Intel Xeon).", "r²SCAN single point (11 atoms, 432 k-points): 77 s on 4 vCPUs (AMD EPYC).", "Together these used 23 vCPU-minutes."]}}